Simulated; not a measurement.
{"formula": "Mg3Ru2CuSn3", "space_group": "P-62m", "property": "relaxed structure and formation energy", "method": {"name": "r²SCAN", "program": "dft", "known_error": "On alloys and other crystals with few anions or none in our tests, it missed measured formation enthalpies by 0.05 eV per atom and volumes by 1.5% on average. Its competing phases and elements may have used any of our builds. Put on one zero, their energies agreed within 0.13 meV per atom in nine of ten, but about one magnetic run in fifty ended in another state."}, "notes": ["A learned potential took the relaxation's first steps, and DFT finished it. No distortion of lower symmetry was looked for, except any that an order of spins or orbitals brings, so the crystal may be unstable against one.", "The values with spin–orbit coupling rest on a further run, with no atom moved. All the others leave it out.", "The hull is built from a list of measured and predicted phases of these elements, in the same method. Most of those were relaxed by a learned potential and then loosely by DFT, which in a few left the potential's cell as it was.", "In our tests the cohesive energies of 22 transition metals missed by 0.4 eV per atom on average, and a compound carries its elements' errors in proportion.", "The states at the Fermi level are averaged over about 0.1 eV.", "Our list of phases has no other structure of this formula, so none was compared.", "r²SCAN puts grey tin, the reference for Sn, about 0.1 eV per atom too far below white tin, the metal (against the real difference in Mehl et al., arXiv:2010.07168). So a metal's formation energy can be about 0.1 eV too high for each Sn atom, as our fit to measured intermetallics also finds, with a wide scatter. That changes its energy above the hull only where elemental Sn is a competing phase."], "values": {"formation_energy_eV_per_atom": -0.114, "energy_above_hull_meV_per_atom": 93, "cohesive_energy_eV_per_atom": 3.6, "band_gap_eV": 0.0, "states_at_fermi_level_per_eV_per_atom": 0.41, "unenhanced_sommerfeld_coefficient_mJ_per_K2_per_mol_of_atoms": 0.97, "density_g_per_cm3": 7.36, "volume_Å3_per_atom": 17.41, "magnetic_order": "none", "formation_energy_with_spin_orbit_eV_per_atom": -0.112, "band_gap_with_spin_orbit_eV": 0.0, "states_at_fermi_level_with_spin_orbit_per_eV_per_atom": 0.41, "dimensions_of_bonding": 3, "is_polar": false, "nearest_neighbours_Å": {"Mg–Cu": 2.6, "Mg–Ru": 2.73, "Cu–Sn": 2.82}, "neighbours": {"Mg": "2 Cu at 2.60 Å, 2 Ru at 2.73 Å, 6 Sn (4 at 3.01 and 2 at 3.06 Å) and 2 Mg at 3.31 Å", "Ru": "3 Mg at 2.73 Å, 6 Sn at 2.84 Å and 2 Ru at 3.31 Å", "Cu": "6 Mg at 2.60 Å and 3 Sn at 2.82 Å", "Sn": "1 Cu at 2.82 Å, 4 Ru at 2.84 Å, 6 Mg (4 at 3.01 and 2 at 3.06 Å) and 2 Sn at 3.31 Å"}, "shortest_distances_of_other_pairs_Å": {"Cu–Cu": 3.31}, "lowest_mixture_of_other_formulas": [{"formula": "MgRuSn", "space_group": "P4/nmm", "share_of_atoms": 0.667, "formation_energy_eV_per_atom": -0.215, "structure_is_from": "OQMD"}, {"formula": "MgCuSn", "space_group": "F-43m", "share_of_atoms": 0.333, "formation_energy_eV_per_atom": -0.189, "structure_is_from": "the Materials Project"}], "energy_above_that_mixture_meV_per_atom": 93}, "structure": {"cell": {"a": 7.394, "c": 3.31}, "sites": [["Mg", "3f", 0.2708, 0, 0], ["Ru", "2c", "1/3", "2/3", 0], ["Cu", "1b", 0, 0, 0.5], ["Sn", "3g", 0.6191, 0, 0.5]], "relaxed_in": "r²SCAN", "before_relaxation": {"source": "a calculated one from the Alexandria database", "space_group": "P-62m", "cell": {"a": 7.432, "c": 3.379}, "sites": [["Mg", "3f", 0.2698, 0, 0], ["Ru", "2c", "1/3", "2/3", 0], ["Cu", "1b", 0, 0, 0.5], ["Sn", "3g", 0.6173, 0, 0.5]]}}, "notes_on_the_results": {"notes": ["The formation energy is relative to hcp Mg, hcp Ru, fcc Cu and grey Sn.", "No lower state came from starting with parallel or opposed spins. The first, coarse run had moments, which died in the relaxation."]}, "run_times": {"relaxation_and_ground_state": ["The learned potential PET-MAD, first guess at the structure, which DFT may not use (9 atoms): 15 s on 4 vCPUs (AMD EPYC).", "r²SCAN single point, 11 runs: from 10 s (9 atoms, 275 k-points, light settings) to 47 s (18 atoms, 150 k-points, spin-polarised, light settings) on 4 vCPUs (AMD EPYC), summing to 3.9 min.", "r²SCAN single point (18 atoms, 198 k-points, spin-polarised, light settings): 32 s on 16 vCPUs (AMD EPYC).", "r²SCAN relaxation, 2 runs (9 atoms, 275 k-points, spin-polarised, 5 steps): 14 to 15 s each on 16 vCPUs (AMD EPYC).", "r²SCAN single point with band energies (9 atoms, 324 k-points, bands at 144 k-points): 11 s on 16 vCPUs (AMD EPYC).", "r²SCAN single point with density of states (9 atoms, 144 k-points, 1,152-point k-mesh for the density of states): 17 s on 4 vCPUs (AMD EPYC).", "r²SCAN+SOC single point with density of states (9 atoms, 144 k-points, 1,152-point k-mesh for the density of states): 23 s on 16 vCPUs (AMD EPYC).", "Together these used 43 vCPU-minutes."]}}